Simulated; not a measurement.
{"material": "amorphous Nb₀.₈Ba₀.₂O₂.₂ on monolayer WS₂", "family": "amorphous insulators on monolayer channels", "design": {"channel": "WS2", "host": "Nb", "guest": "Ba", "share": 0.2, "nitrogen": 0}, "what": "one periodic stack of amorphous Nb₀.₈Ba₀.₂O₂.₂ and monolayer WS₂, with two interfaces", "formula": "Ba7Nb28W12H8O81S24", "method": "A stack is periodic, with one perfect trigonal prismatic sheet of 12 formula units between the two faces of a film of the insulator. The film was melted and quenched alone by the learned potential PET-MAD, with every mass set to 25 u, and four hydrogens on each face, which extra anions balance (two H₂O in an oxide). Restraints kept it within 21 Å, the anions apart, and each hydrogen on an anion near its face. That potential, with D3's dispersion, laid the sheet on the film and set the stack's height. Then r²SCAN+rVV10 relaxed its atoms for up to about eight steps at Γ, and r²SCAN at one other k-point lined up the sheet and the film's middle by the potentials at their atoms. The insulator's edges are medians over 6 cells of the glass alone, which PET-MAD quenched and r²SCAN relaxed. They are from PBE0 with 1/ε∞ of exact exchange, in one snapshot of PET-MAD's zero-point and 300 K vibrations. The sheet is cut from the 2H crystal, as r²SCAN+rVV10 relaxes that. Its edges are the free sheet's in HSE06, each moved as spin–orbit coupling moves r²SCAN's. The code is our DFT code, but for the crystal, the spin–orbit shifts and the glass's ε∞, which are VASP's.", "check_against_measurements": {"summary": "This method failed its check, against 20 barriers for holes by photoemission on MoS₂ and WS₂ of one or more layers. A change of insulator was 1.31 eV off (root mean square), where 0.5 was allowed and predicting no change gives 1.28. The values were 1.0 eV off, and the worst, one each of TiO₂ and ZnO, 2.5 eV. Three changes of channel on silica were 0.95 eV off, against 0.57. Six conduction edges by internal photoemission were from 0.4 eV too low to 1.4 eV too high. These figures are from before hydrogen was tethered to the anions in the melt. The channel's gap, which the barrier for electrons subtracts, is unchecked, as are the density, the permittivity and the bonds.", "properties": {}}, "caveats": ["The barriers rest on the dipoles of the film's faces, which the potential and the assumed amount of hydrogen set, and the standard errors leave that out. The potential feels no long-range field, and nothing keeps a film unpolarised. So a stack's barriers are for the film's middle, between faces whose own can differ by 2 eV. An insulator that is grown on a sheet may meet it quite differently, and its screening of the sheet's gap isn't included.", "A stack has a gap if r²SCAN gives it over 0.3 eV at its one k-point. The others are averaged in, and the mean is unsound if they are the majority.", "By our own rule, a cell is partly crystallised if its cations' strongest Bragg peak is over half a perfect crystal's. Glassy ones have 0.15 to 0.4 of it, and some lie between.", "The hybrid's gaps of these glasses can miss those of real films by about 2 eV either way. Silica's is 9.9 eV against a measured 8.9 (Afanas'ev and Stesmans, 2000).", "The quick quench leaves defects in some films, such as molecules of water, or silicon with under four anions."], "this_stack": {"electron_barrier_ev": 0.582, "hole_barrier_ev": 2.77, "r2scan_gap_at_one_k_point_ev": 2.152}, "mean_of_all_stacks": {"electron_barrier_ev": 0.543, "hole_barrier_ev": 2.809, "percent_with_a_gap": 100.0}, "partly_crystallised": false, "strongest_bragg_peak_of_the_cations": 0.221, "closest_pair_across_without_hydrogen": {"atoms": "S–O", "angstrom": 3.02}, "hydrogens_on_no_anion": 0, "oxygens_with_two_or_more_hydrogens": 2, "quench_ps": 14.7, "structure_from_learned_potential": {"lattice_angstrom": [[10.97, 0.0, 0.0], [-5.485, 9.5, 0.0], [0.0, 0.0, 26.66]], "sites_fractional": [["W", 0.1618, 0.6714, 0.0541], ["S", 0.8292, 0.3373, 0.9958], ["S", 0.8293, 0.3384, 0.112], ["W", 0.3294, 0.0048, 0.0543], ["S", 0.9953, 0.6712, 0.9953], ["S", 0.9956, 0.6716, 0.1126], ["W", 0.1629, 0.1713, 0.0548], ["S", 0.8281, 0.8379, 0.9963], ["S", 0.8291, 0.8376, 0.1133], ["W", 0.3295, 0.5049, 0.0548], ["S", 0.9962, 0.1711, 0.9965], ["S", 0.9962, 0.1721, 0.1135], ["W", 0.4956, 0.8375, 0.0545], ["S", 0.1627, 0.504, 0.9958], ["S", 0.1625, 0.5057, 0.1128], ["W", 0.496, 0.3376, 0.0547], ["S", 0.1628, 0.0054, 0.9957], ["S", 0.1624, 0.0044, 0.113], ["W", 0.6617, 0.6706, 0.0547], ["S", 0.3295, 0.3382, 0.9963], ["S", 0.329, 0.3382, 0.1134], ["W", 0.8291, 0.0046, 0.0553], ["S", 0.4955, 0.6711, 0.996], ["S", 0.4956, 0.6718, 0.1132], ["W", 0.662, 0.1707, 0.0547], ["S", 0.3297, 0.838, 0.9956], ["S", 0.3289, 0.8377, 0.1128], ["W", 0.8293, 0.5053, 0.0541], ["S", 0.4967, 0.1716, 0.9959], ["S", 0.4962, 0.1712, 0.1133], ["W", 0.9959, 0.8378, 0.0542], ["S", 0.6621, 0.5042, 0.9958], ["S", 0.6631, 0.5045, 0.1132], ["W", 0.9963, 0.3381, 0.0545], ["S", 0.6621, 0.0044, 0.9968], ["S", 0.6619, 0.0044, 0.1135], ["Nb", 0.2782, 0.422, 0.2623], ["Nb", 0.9238, 0.3552, 0.2349], ["O", 0.1573, 0.9116, 0.6137], ["O", 0.6672, 0.0016, 0.5431], ["O", 0.1931, 0.8198, 0.7027], ["Ba", 0.0621, 0.6317, 0.7941], ["O", 0.845, 0.6222, 0.4307], ["O", 0.849, 0.4026, 0.3944], ["Nb", 0.0338, 0.7901, 0.6698], ["Nb", 0.2729, 0.7529, 0.3218], ["O", 0.6257, 0.7487, 0.3632], ["O", 0.664, 0.7319, 0.4652], ["Nb", 0.9584, 0.542, 0.3367], ["Nb", 0.373, 0.8021, 0.7032], ["O", 0.1457, 0.4692, 0.4251], ["O", 0.9122, 0.6424, 0.7193], ["O", 0.7626, 0.9366, 0.7188], ["O", 0.2931, 0.921, 0.3174], ["O", 0.7485, 0.3993, 0.7676], ["Nb", 0.9621, 0.0234, 0.7624], ["O", 0.891, 0.777, 0.616], ["O", 0.7582, 0.2427, 0.862], ["Nb", 0.548, 0.8014, 0.4202], ["Nb", 0.7043, 0.3717, 0.8366], ["O", 0.515, 0.3315, 0.8452], ["O", 0.9817, 0.0413, 0.6033], ["O", 0.378, 0.7607, 0.3879], ["O", 0.0034, 0.7872, 0.5119], ["O", 0.23, 0.2346, 0.8793], ["O", 0.5085, 0.5993, 0.5459], ["Ba", 0.2063, 0.7284, 0.4685], ["O", 0.619, 0.4381, 0.3739], ["O", 0.7712, 0.9767, 0.2924], ["O", 0.4304, 0.5424, 0.4266], ["Ba", 0.7375, 0.1751, 0.7153], ["O", 0.7135, 0.6968, 0.692], ["O", 0.7334, 0.2797, 0.4826], ["O", 0.6065, 0.3811, 0.261], ["O", 0.0113, 0.6119, 0.6329], ["O", 0.2306, 0.5168, 0.3205], ["O", 0.4201, 0.2198, 0.7467], ["O", 0.5482, 0.2427, 0.5694], ["Nb", 0.7108, 0.0472, 0.8491], ["O", 0.6448, 0.4071, 0.6702], ["O", 0.4899, 0.7297, 0.725], ["O", 0.61, 0.5671, 0.7742], ["O", 0.9429, 0.9269, 0.4197], ["Nb", 0.8103, 0.8986, 0.6502], ["O", 0.2352, 0.0051, 0.4336], ["Ba", 0.1309, 0.0203, 0.3408], ["O", 0.0015, 0.8478, 0.2588], ["O", 0.9737, 0.2031, 0.5242], ["O", 0.9931, 0.9315, 0.6959], ["Ba", 0.7679, 0.5061, 0.5813], ["O", 0.8659, 0.0994, 0.8012], ["Nb", 0.8659, 0.7839, 0.4618], ["O", 0.1499, 0.5785, 0.5513], ["O", 0.6638, 0.9845, 0.4192], ["O", 0.6258, 0.8448, 0.8179], ["O", 0.5085, 0.2469, 0.4388], ["Nb", 0.35, 0.128, 0.4779], ["Nb", 0.1475, 0.5632, 0.617], ["O", 0.3233, 0.7135, 0.6371], ["O", 0.9118, 0.3625, 0.3057], ["O", 0.8088, 0.19, 0.2117], ["O", 0.1666, 0.2586, 0.3802], ["O", 0.7951, 0.0636, 0.6389], ["O", 0.656, 0.8017, 0.6065], ["Nb", 0.4033, 0.9372, 0.8313], ["O", 0.1091, 0.6776, 0.3757], ["O", 0.1115, 0.3929, 0.2256], ["O", 0.1998, 0.0696, 0.534], ["Ba", 0.9208, 0.2035, 0.4281], ["O", 0.0727, 0.36, 0.6236], ["O", 0.7967, 0.2655, 0.5829], ["O", 0.2152, 0.2186, 0.261], ["O", 0.3315, 0.0553, 0.8354], ["O", 0.5798, 0.0573, 0.7959], ["O", 0.2423, 0.7702, 0.8677], ["O", 0.6496, 0.4833, 0.4917], ["O", 0.8371, 0.8754, 0.5268], ["O", 0.4857, 0.9806, 0.686], ["O", 0.44, 0.0301, 0.5051], ["O", 0.4192, 0.4486, 0.3175], ["Nb", 0.6291, 0.1592, 0.5336], ["O", 0.8127, 0.0149, 0.8996], ["Nb", 0.616, 0.5017, 0.3042], ["Nb", 0.6514, 0.7592, 0.7631], ["O", 0.1764, 0.5326, 0.7137], ["Nb", 0.2619, 0.4484, 0.3833], ["O", 0.8748, 0.4899, 0.21], ["O", 0.3102, 0.3635, 0.6725], ["O", 0.8332, 0.5955, 0.3193], ["O", 0.1012, 0.644, 0.2832], ["O", 0.6724, 0.6775, 0.2667], ["O", 0.2835, 0.3651, 0.7816], ["O", 0.3304, 0.8098, 0.7762], ["O", 0.1357, 0.0843, 0.7899], ["Nb", 0.3441, 0.2311, 0.8031], ["Nb", 0.7116, 0.5358, 0.7205], ["Nb", 0.0411, 0.9289, 0.5637], ["O", 0.4002, 0.5165, 0.2167], ["O", 0.0258, 0.2036, 0.7196], ["Nb", 0.636, 0.8156, 0.5354], ["Nb", 0.4863, 0.4968, 0.4885], ["O", 0.8563, 0.8387, 0.7856], ["O", 0.5303, 0.9631, 0.8851], ["Nb", 0.9296, 0.2013, 0.5881], ["Nb", 0.7025, 0.4097, 0.4286], ["Nb", 0.2007, 0.3744, 0.7193], ["O", 0.4792, 0.7838, 0.4901], ["O", 0.4445, 0.7863, 0.2862], ["O", 0.3485, 0.3142, 0.4954], ["O", 0.8368, 0.5346, 0.8597], ["Ba", 0.3767, 0.1748, 0.6479], ["Nb", 0.6281, 0.808, 0.2967], ["H", 0.031, 0.7779, 0.2566], ["H", 0.7758, 0.4615, 0.2089], ["H", 0.1615, 0.1658, 0.2323], ["H", 0.8997, 0.793, 0.2572], ["H", 0.7943, 0.9534, 0.9279], ["H", 0.1291, 0.1901, 0.8763], ["H", 0.2381, 0.7706, 0.9038], ["H", 0.2479, 0.1952, 0.9089]]}, "structure_after_r2scan": {"lattice_angstrom": [[10.97, 0.0, 0.0], [-5.485, 9.5, 0.0], [0.0, 0.0, 26.66]], "sites_fractional": [["W", 0.1997, 0.6524, 0.0584], ["S", 0.8663, 0.3184, 0.9999], ["S", 0.869, 0.3196, 0.1173], ["W", 0.367, 0.9861, 0.0588], ["S", 0.0329, 0.6522, 0.9995], ["S", 0.0333, 0.6525, 0.1176], ["W", 0.1997, 0.152, 0.0586], ["S", 0.8665, 0.8195, 0.9995], ["S", 0.8662, 0.8187, 0.1174], ["W", 0.3671, 0.4864, 0.0584], ["S", 0.033, 0.1518, 0.9995], ["S", 0.0333, 0.1524, 0.1175], ["W", 0.533, 0.8187, 0.0588], ["S", 0.2004, 0.4862, 0.9993], ["S", 0.2008, 0.4863, 0.117], ["W", 0.5337, 0.3188, 0.0586], ["S", 0.2004, 0.9857, 0.9997], ["S", 0.1997, 0.9855, 0.1175], ["W", 0.6997, 0.6523, 0.0582], ["S", 0.3669, 0.3189, 0.9998], ["S", 0.3667, 0.3193, 0.1174], ["W", 0.8661, 0.9857, 0.0587], ["S", 0.5335, 0.6531, 0.9994], ["S", 0.5339, 0.6522, 0.1173], ["W", 0.6998, 0.1519, 0.0593], ["S", 0.3666, 0.8194, 0.9998], ["S", 0.366, 0.8186, 0.1177], ["W", 0.8668, 0.4859, 0.0587], ["S", 0.5341, 0.1522, 0.9999], ["S", 0.5334, 0.1527, 0.118], ["W", 0.0333, 0.819, 0.0585], ["S", 0.7001, 0.4852, 0.9995], ["S", 0.6996, 0.4861, 0.1172], ["W", 0.0344, 0.3192, 0.0583], ["S", 0.6985, 0.9856, 0.0006], ["S", 0.6995, 0.9848, 0.1181], ["Nb", 0.2584, 0.4247, 0.2618], ["Nb", 0.8933, 0.3249, 0.2358], ["O", 0.1448, 0.9136, 0.6129], ["O", 0.6485, 0.0016, 0.5428], ["O", 0.1837, 0.8261, 0.7003], ["Ba", 0.0567, 0.6282, 0.7943], ["O", 0.836, 0.6302, 0.4319], ["O", 0.83, 0.4124, 0.3892], ["Nb", 0.0201, 0.7946, 0.6707], ["Nb", 0.265, 0.7667, 0.3201], ["O", 0.608, 0.7513, 0.3648], ["O", 0.6447, 0.7345, 0.4657], ["Nb", 0.9498, 0.5505, 0.3285], ["Nb", 0.3635, 0.806, 0.6994], ["O", 0.1235, 0.4699, 0.4224], ["O", 0.9064, 0.6516, 0.7224], ["O", 0.7518, 0.9424, 0.7167], ["O", 0.2758, 0.9308, 0.3192], ["O", 0.7411, 0.405, 0.7681], ["Nb", 0.9506, 0.0326, 0.7619], ["O", 0.8809, 0.7843, 0.6161], ["O", 0.7522, 0.2488, 0.8628], ["Nb", 0.5231, 0.7996, 0.422], ["Nb", 0.6937, 0.3752, 0.8367], ["O", 0.5038, 0.3356, 0.8427], ["O", 0.9728, 0.0481, 0.6015], ["O", 0.3535, 0.7541, 0.3883], ["O", 0.9864, 0.791, 0.5115], ["O", 0.2349, 0.2508, 0.8789], ["O", 0.4958, 0.6002, 0.5471], ["Ba", 0.1758, 0.7242, 0.4653], ["O", 0.6072, 0.4616, 0.3734], ["O", 0.7926, 0.0057, 0.3149], ["O", 0.4087, 0.5465, 0.4277], ["Ba", 0.7302, 0.1809, 0.7131], ["O", 0.7087, 0.7025, 0.6916], ["O", 0.7186, 0.2832, 0.4784], ["O", 0.5829, 0.4064, 0.2598], ["O", 0.9922, 0.6123, 0.6349], ["O", 0.213, 0.5275, 0.3175], ["O", 0.4057, 0.2209, 0.7445], ["O", 0.5395, 0.2461, 0.5675], ["Nb", 0.7011, 0.0551, 0.8495], ["O", 0.6405, 0.4141, 0.6703], ["O", 0.4803, 0.7339, 0.7215], ["O", 0.6012, 0.5737, 0.7735], ["O", 0.924, 0.9322, 0.4199], ["Nb", 0.8007, 0.9068, 0.6487], ["O", 0.2179, 0.0115, 0.4299], ["Ba", 0.1007, 0.022, 0.3367], ["O", 0.9925, 0.8545, 0.2514], ["O", 0.9536, 0.1996, 0.519], ["O", 0.9846, 0.9402, 0.696], ["Ba", 0.7554, 0.5112, 0.5795], ["O", 0.8512, 0.1087, 0.7973], ["Nb", 0.8475, 0.7885, 0.4618], ["O", 0.1222, 0.5829, 0.5503], ["O", 0.6354, 0.9836, 0.4209], ["O", 0.6111, 0.8489, 0.8157], ["O", 0.494, 0.2543, 0.4338], ["Nb", 0.3372, 0.1342, 0.4735], ["Nb", 0.1301, 0.5681, 0.6159], ["O", 0.3095, 0.7205, 0.633], ["O", 0.908, 0.3639, 0.3058], ["O", 0.7706, 0.1502, 0.2251], ["O", 0.1535, 0.2706, 0.3727], ["O", 0.7874, 0.0721, 0.6362], ["O", 0.6416, 0.8069, 0.6079], ["Nb", 0.3955, 0.9409, 0.8279], ["O", 0.0915, 0.6788, 0.3713], ["O", 0.0848, 0.3725, 0.2258], ["O", 0.1897, 0.0701, 0.532], ["Ba", 0.8947, 0.2041, 0.4163], ["O", 0.0641, 0.3668, 0.6197], ["O", 0.789, 0.2714, 0.5787], ["O", 0.2276, 0.2312, 0.2619], ["O", 0.3203, 0.0553, 0.8304], ["O", 0.5738, 0.0643, 0.7945], ["O", 0.2415, 0.7718, 0.8654], ["O", 0.6343, 0.4876, 0.49], ["O", 0.8175, 0.8734, 0.5282], ["O", 0.4768, 0.9853, 0.683], ["O", 0.4302, 0.039, 0.5002], ["O", 0.4094, 0.4751, 0.3192], ["Nb", 0.6177, 0.1627, 0.53], ["O", 0.8054, 0.0082, 0.8945], ["Nb", 0.6026, 0.5297, 0.3043], ["Nb", 0.6398, 0.7645, 0.7617], ["O", 0.1697, 0.538, 0.7085], ["Nb", 0.2459, 0.4595, 0.3805], ["O", 0.8298, 0.452, 0.2163], ["O", 0.3012, 0.3635, 0.6673], ["O", 0.8213, 0.604, 0.316], ["O", 0.0962, 0.6618, 0.2783], ["O", 0.6717, 0.7131, 0.2688], ["O", 0.2797, 0.3734, 0.7758], ["O", 0.3214, 0.8143, 0.7726], ["O", 0.1219, 0.0959, 0.7922], ["Nb", 0.333, 0.2367, 0.8011], ["Nb", 0.7048, 0.5418, 0.7208], ["Nb", 0.0318, 0.9339, 0.5631], ["O", 0.3782, 0.5296, 0.2177], ["O", 0.018, 0.2102, 0.7173], ["Nb", 0.6174, 0.8155, 0.5362], ["Nb", 0.4707, 0.5004, 0.4881], ["O", 0.8434, 0.8477, 0.7852], ["O", 0.5228, 0.9704, 0.8836], ["Nb", 0.9202, 0.2068, 0.5834], ["Nb", 0.6887, 0.4188, 0.425], ["Nb", 0.194, 0.3788, 0.714], ["O", 0.4566, 0.7795, 0.4919], ["O", 0.4523, 0.8222, 0.2922], ["O", 0.3347, 0.3165, 0.494], ["O", 0.8222, 0.5381, 0.8603], ["Ba", 0.3684, 0.172, 0.6457], ["Nb", 0.6374, 0.8439, 0.3032], ["H", 0.0232, 0.7852, 0.2497], ["H", 0.7317, 0.4269, 0.2221], ["H", 0.2724, 0.2064, 0.2358], ["H", 0.8905, 0.7998, 0.2487], ["H", 0.8096, 0.9275, 0.9064], ["H", 0.1374, 0.1845, 0.8857], ["H", 0.2458, 0.7675, 0.9014], ["H", 0.2851, 0.2704, 0.9105]]}, "definitions": "The barrier for holes is the channel's valence edge less the insulator's, and that for electrons is the insulator's conduction edge less the channel's. By our own rule, the glass's valence edge passes over one filled level for every 20 anions, which in oxides usually puts it 0.2 to 0.7 eV under the highest, and with nitrogen can put it further. Its conduction edge passes over up to as many empty levels that are spread over fewer than ten atoms.", "run_times": ["r²SCAN and HSE06 on the channel in our DFT code, 2 runs (3 to 12 atoms): 22 to 28 s each on 16 vCPUs (AMD EPYC, Intel Xeon).", "melt, quench and vibrations of the glass with PET-MAD, 6 runs (96 atoms): 2,030 to 2,293 s each on 4 vCPUs (AMD EPYC).", "r²SCAN relaxation of the glass in our DFT code, 6 runs (96 atoms): 212 to 888 s each on 16 vCPUs (AMD EPYC, Intel Xeon).", "levels of the glass in our DFT code, once with HSE06 and twice with dielectric-dependent PBE0, 6 runs (96 atoms): 299 to 425 s each on 16 vCPUs (AMD EPYC).", "melt and quench of the film with PET-MAD, 16 runs (124 atoms): 1,020 to 2,087 s each on 4 vCPUs (AMD EPYC, Intel Xeon).", "relaxation of the sheet on the film with PET-MAD and D3, 16 runs (160 atoms): 394 to 878 s each on 4 vCPUs (AMD EPYC).", "r²SCAN+rVV10 relaxation of the stack in our DFT code, 16 runs (160 atoms): 66 to 257 s each on 16 vCPUs (AMD EPYC, Intel Xeon)."]}